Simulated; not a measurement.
{"formula": "Ca3SiO5", "space_group": "R3m", "property": "electric field gradients and quadrupole couplings", "method": {"name": "r²SCAN", "program": "dft", "known_error": "In our tests on 74 crystals, 83 quadrupole couplings of various elements lay typically 10% from the measured ones, and within 25% four times in five, though small ones can be far off."}, "notes": ["The gradients are for atoms at rest. Vzz is the tensor's principal value of largest size. A coupling is the size of eQVzz/h, for the isotope's tabulated quadrupole moment Q (Stone, IAEA, INDC(NDS)-0833, 2021). A site's number counts its element's sites in the structure's order.", "The remaining notes are on the crystal's structure and ground state.", "The gap in r²SCAN is typically 20 to 30% too narrow, by our tests."], "caution": "Some of these results are doubtful; see the notes after them.", "values": {"sites": {"Ca1": {"Vzz_1e21_V_per_m2": 3.85, "asymmetry": 0.5, "isotope": "43Ca", "quadrupole_coupling_size_MHz": 3.8, "highest_NQR_line_MHz": 0.793}, "Ca2": {"Vzz_1e21_V_per_m2": -4.05, "asymmetry": 0.94, "isotope": "43Ca", "quadrupole_coupling_size_MHz": 4.0, "highest_NQR_line_MHz": 0.775}, "Ca3": {"Vzz_1e21_V_per_m2": -5.64, "asymmetry": 0.02, "isotope": "43Ca", "quadrupole_coupling_size_MHz": 5.56, "highest_NQR_line_MHz": 1.19}, "Si1": {"Vzz_1e21_V_per_m2": -0.114, "asymmetry": 0.0}, "Si2": {"Vzz_1e21_V_per_m2": -1.49, "asymmetry": 0.0}, "Si3": {"Vzz_1e21_V_per_m2": 0.56, "asymmetry": 0.0}, "O1": {"Vzz_1e21_V_per_m2": 0.52, "asymmetry": 0.0, "Vzz_axis": "along c", "isotope": "17O", "quadrupole_coupling_size_MHz": 0.323, "highest_NQR_line_MHz": 0.097}, "O2": {"Vzz_1e21_V_per_m2": 0.94, "asymmetry": 0.0, "Vzz_axis": "along c (towards a neighbouring Si)", "isotope": "17O", "quadrupole_coupling_size_MHz": 0.582, "highest_NQR_line_MHz": 0.175}, "O3": {"Vzz_1e21_V_per_m2": 0.91, "asymmetry": 0.0, "Vzz_axis": "along c (towards a neighbouring Si)", "isotope": "17O", "quadrupole_coupling_size_MHz": 0.563, "highest_NQR_line_MHz": 0.169}, "O4": {"Vzz_1e21_V_per_m2": 4.19, "asymmetry": 0.0, "Vzz_axis": "along c (towards a neighbouring Si)", "isotope": "17O", "quadrupole_coupling_size_MHz": 2.59, "highest_NQR_line_MHz": 0.778}, "O5": {"Vzz_1e21_V_per_m2": 0.29, "asymmetry": 0.0, "Vzz_axis": "along c", "isotope": "17O", "quadrupole_coupling_size_MHz": 0.179, "highest_NQR_line_MHz": 0.054}, "O6": {"Vzz_1e21_V_per_m2": -0.87, "asymmetry": 0.0, "Vzz_axis": "along c", "isotope": "17O", "quadrupole_coupling_size_MHz": 0.537, "highest_NQR_line_MHz": 0.161}, "O7": {"Vzz_1e21_V_per_m2": 3.48, "asymmetry": 0.06, "Vzz_axis": "towards a neighbouring Si", "isotope": "17O", "quadrupole_coupling_size_MHz": 2.15, "highest_NQR_line_MHz": 0.646}, "O8": {"Vzz_1e21_V_per_m2": 4.09, "asymmetry": 0.46, "Vzz_axis": "towards a neighbouring Si", "isotope": "17O", "quadrupole_coupling_size_MHz": 2.53, "highest_NQR_line_MHz": 0.732}, "O9": {"Vzz_1e21_V_per_m2": 2.15, "asymmetry": 0.2, "Vzz_axis": "towards a neighbouring Si", "isotope": "17O", "quadrupole_coupling_size_MHz": 1.33, "highest_NQR_line_MHz": 0.397}}}, "structure": {"cell": {"a": 7.028, "c": 25.458}, "sites": [["Ca", "9b", 0.158, 0.842, 0], ["Ca", "9b", 0.1745, 0.8255, 0.5463], ["Ca", "9b", 0.1749, 0.8251, 0.7792], ["Si", "3a", 0, 0, 0.2274], ["Si", "3a", 0, 0, 0.4492], ["Si", "3a", 0, 0, 0.6608], ["O", "3a", 0, 0, 0.0657], ["O", "3a", 0, 0, 0.291], ["O", "3a", 0, 0, 0.3862], ["O", "3a", 0, 0, 0.5955], ["O", "3a", 0, 0, 0.8141], ["O", "3a", 0, 0, 0.9413], ["O", "9b", 0.1256, 0.8744, 0.6833], ["O", "9b", 0.2061, 0.7939, 0.8748], ["O", "9b", 0.2084, 0.7916, 0.1393]], "relaxed_in": "r²SCAN", "starting_structure": "a calculated one from the Materials Project"}, "ground_state": {"method": "r²SCAN", "program": "dft", "energy_above_hull_meV_per_atom": 60, "magnetic_order": "none"}, "notes_on_the_results": {"notes": ["By Löwdin's projections, O4's p orbital along the axis of Vzz holds 1.64 electrons, and the two across it 1.76 each on average; O7's p orbital along the axis of Vzz holds 1.64 electrons, and the two across it 1.75 each on average; O8's p orbital along the axis of Vzz holds 1.64 electrons, and the two across it 1.75 each on average. These counts move charge from anions to cations, so they compare only between sites with like neighbours, and to about 0.03 electron. So small an imbalance says little about the gradient.", "Where the asymmetry is near 1, Vzz's sign and axis say little.", "The remaining notes are on the crystal's structure and ground state.", "Another structure of this formula, one from the Materials Project in space group P-1, lies 44 meV per atom below the crystal."]}, "run_times": {"this_property": ["r²SCAN single point with electric field gradients (27 atoms, 128 k-points): 7 s on 16 vCPUs (AMD EPYC).", "r²SCAN single point (27 atoms, 128 k-points): 10 s on 16 vCPUs (AMD EPYC).", "Together these used 4.5 vCPU-minutes."]}}